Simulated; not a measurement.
{"film": "amorphous In–Ga–Zn oxide (In:Ga:Zn = 3:1:1)", "defect": "one added H", "method": "Plane-wave PAW DFT in VASP 6.6.1, with the potentials In_d, Ga_d_GW, Zn, O and H, at 450 eV, in a periodic amorphous cell of about 72 metal atoms, made self-consistent at the one k-point (¼, ¼, ¼). Each run begins with a rough one in PBEsol, which in a charged cell gives a BRMIX warning, as it starts from neutral atoms. Every run is a single point at a structure that r²SCAN relaxed in our DFT code, in a cell that a learned potential had quenched. A defect's structure is a minimum from a search about one site. It needn't be the lowest there, nor its charge the stable one. The cell has one defect for about 100 O, and a uniform background cancels any charge. Its O are matched to the perfect film's by the least movement, which also names any vacant site, and a distance from the defect is from the nearest of that site and its H. r²SCAN and LAK are meta-GGAs, and HSE06 is a screened hybrid. A shift is a core electron's binding energy, as XPS sees it, less its element's mean in the perfect cell. An initial-state shift has no hole, and is that of the depth of r²SCAN's 1s level, for the metals too. A shift with the hole comes from the cost in total energy of taking an electron from one atom's O 1s, In 3d, Ga 2p or Zn 2p shell and out of the cell, while the valence electrons relax, without spin, and the atoms and the other core electrons are held. That cost less the 1s level's depth is set against its mean over eight O, or two atoms of that metal, drawn at random from the perfect cell, and the difference is added to the initial-state shift. A defect's cell is aligned with the perfect one on the levels of the half of the atoms that lie furthest from the defect. The atoms described are any hydroxyl's O, the nearest metal to any H on metal and, where electrons are trapped, the nearby metal or pair of metals whose spheres gain most s electrons in r²SCAN. Beside an H, those must also match the metals that hold the electrons in our DFT code. If that leaves no O or no metal, the most changed one is added, which is that within 4 Å whose 1s level the defect moves most, up or down. In, Ga and Zn count as bonded to O within 2.65, 2.35 and 2.5 Å, and to H within 2.45, 2.2 and 2.25, and H to O within 1.3.", "film's_making": "The film is modelled by 8 cubic, periodic and stoichiometric cells of 168 atoms, with no surface and no hydrogen of their own. A learned potential cooled each from a melt, at 10 K/ps from 1,900 to 700 K, at no pressure. r²SCAN relaxed the cells to zero pressure, though a cube keeps a shear stress of about 1 GPa, and aged them: it put a vacancy (neutral, and +2) or a proton at each O, or a hydride beside each metal atom, relaxed, undid that and relaxed again, and kept any form that was over 0.04 eV lower with no O–O or metal–metal bond. A wider search can still find lower ones. A sputtered or ALD film isn't made so, and its structure may differ.", "known_errors": "An initial-state shift can have the wrong sign beside a defect: in our first 450 or so defects, r²SCAN's hole added 0.4 to 1.0 eV at a hydroxyl, and took 0.3 to 1.0 eV from a metal with trapped electrons, 0.2 ± 0.1 from a hydride's metal and 0.1 ± 0.2 from an O beside a vacancy. Beside a charged defect that was alone, with no free carriers, the shifts would be roughly 0.2 eV higher for each positive charge and lower for each negative one, which can be 100% of them, and that isn't added. The few drawn atoms leave the zero of the shifts with a hole unsure by about 0.04 eV, or 8% of a shift of 0.5 eV. In five defects' cells, a cutoff of 600 eV or four k-points moved r²SCAN's shifts by at most 0.01 eV, or 2% of their mean size. Between gases, such shifts were within about 5% of those of PySCF with all electrons, though each metal had only two or three gases. No larger cell was tried, and no second code has repeated a film.", "lab_check": "Against hydroxyls' measured O 1s shifts in eight crystalline hydroxides and oxyhydroxides, r²SCAN's were 14% (0.16 eV) off on average, mostly too small, which passes our bar of 25%. LAK's and HSE06's were 12% off. In amorphous InGaZnO₄, ZnGa₂O₄ and ZnAl₂O₄, seven separations of O 1s from a metal's line, less the same in that metal's own oxide, were 92% (0.23 eV) off in r²SCAN, which misses that bar, though the sources themselves scatter by 0.1 to 0.3 eV. The shifts of metal–metal bonds in GaSe and InSe had the right sign and were 33% too small, but are too few for a test. No shift at a vacancy or a hydride was checked.", "series": "XPS shifts: added H atoms in amorphous In–Ga–Zn oxide (In:Ga:Zn = 3:1:1)", "cell": {"name": "cell 4, site 144", "atoms_with_no_defect": "In42 Ga14 Zn14 O98", "side_Å": 13.01, "film's_density_g/cm³": 6.27}, "charge": "+1", "hydrogen_is": "a hydroxyl", "atoms_within_4_Å_of_the_defect_or_described_below,_by_their_numbers_in_this_cell,_xyz_in_Å": "H 168: 0.00 0.00 0.00; O 144: 0.00 -0.93 0.37; O 117: 0.39 1.34 -0.89; Zn 57: -0.25 -1.98 -1.31; Zn 65: 2.11 1.23 0.12; In 23: -1.03 -0.94 2.24; Zn 68: 1.28 0.55 -2.45; O 80: -1.29 1.20 2.24; Zn 56: 1.98 -1.16 1.73; O 139: 1.33 -1.39 -2.39; O 125: 3.02 -0.52 0.26; Ga 49: -0.48 2.94 -0.96; O 103: -2.23 -1.73 -1.62; O 97: 1.85 1.96 1.90; O 92: 0.77 -0.69 3.24; Zn 64: 2.91 -1.91 -1.25; O 155: -1.06 -3.18 1.65; Ga 47: -3.51 -1.27 -0.43; O 148: -2.24 3.01 -0.35; O 116: -3.77 0.43 0.38; O 81: 3.20 1.59 -1.54; In 17: 0.10 3.14 2.38", "atoms": [{"line": "O 1s of atom 144", "is": "a hydroxyl's O", "neighbours_(and_how_many_O_each_metal_has)": "Zn at 1.99 Å (4 O), In at 2.13 Å (5 O), Zn at 2.41 Å (5 O); H at 1.000 Å", "from_the_defect_Å": 1.0, "in_the_perfect_film": "Zn at 1.96 Å (4 O), Zn at 2.06 Å (5 O), In at 2.08 Å (5 O), Zn at 2.14 Å (4 O)", "moved_from_there_Å": 0.37, "initial-state_shift_in_r²SCAN_eV": 0.86, "of_which_the_change_from_the_perfect_film_eV": 0.94, "shift_with_the_hole_eV": {"r²SCAN": 1.35, "LAK": 1.44, "HSE06": 1.37}}, {"line": "Zn 2p of atom 68", "is": "the most changed metal within 4 Å", "neighbours": "O at 1.87, 1.94, 1.96 and 2.37 Å; nearest metal Zn at 2.79 Å", "from_the_defect_Å": 2.82, "in_the_perfect_film": "O at 1.91, 1.94, 1.96 and 2.12 Å; nearest metal Zn at 2.79 Å", "moved_from_there_Å": 0.17, "initial-state_shift_in_r²SCAN_eV": 0.47, "of_which_the_change_from_the_perfect_film_eV": 0.57, "shift_with_the_hole_eV": {"r²SCAN": 0.37, "LAK": 0.34, "HSE06": 0.38}}], "other_atoms_within_4_Å": {"columns": "the atom (and its neighbours), its distance from the defect in Å, its initial-state shift in r²SCAN, and the change in that from the perfect film, in eV", "rows": ["O 117 (GaZn2) 1.65 0.29 0.51", "Zn 57 (4 O) 2.38 0.34 0.24", "Zn 65 (4 O) 2.45 0.36 0.22", "In 23 (5 O) 2.64 0.61 0.17", "O 80 (In4) 2.85 0.15 -0.01", "Zn 56 (5 O) 2.87 0.31 0.27", "O 139 (Zn4) 3.07 0.66 0.28", "O 125 (InZn3) 3.08 0.07 0.25", "Ga 49 (4 O) 3.13 -0.07 0.19", "O 103 (InGaZn) 3.25 0.29 0.06", "O 97 (In2Zn2) 3.29 0.15 0.12", "O 92 (In2Zn2) 3.40 0.07 0.26", "Zn 64 (4 O) 3.70 0.06 0.09", "O 155 (In4) 3.74 0.44 0.08", "Ga 47 (4 O) 3.75 0.14 0.01", "O 148 (In2Ga) 3.76 -0.12 0.03", "O 116 (In2Ga2) 3.82 0.56 -0.07", "O 81 (InZn3, was In2Zn2) 3.89 0.27 0.38", "In 17 (6 O) 3.94 0.07 0.02"]}, "initial-state_shifts_in_r²SCAN_of_the_cell's_97_O_other_than_a_hydroxyl's": {"mean_change_from_the_perfect_film_of_the_11_within_4_Å_eV": 0.17, "greatest_eV": {"here": 0.79, "at_the_same_sites_in_the_perfect_film": 0.81}, "number_over_+0.8_eV": {"here": 0, "at_the_same_sites_in_the_perfect_film": 1}}, "rough_addition_to_the_shifts_beside_the_defect_if_it_were_alone,_with_no_background_or_free_carriers,_as_a_point_charge_in_the_film's_calculated_static_permittivity_eV": 0.18, "mean_seconds_for_one_hole_on_16_vCPUs,_with_the_last_two_starting_from_r²SCAN's_orbitals": {"the start in PBEsol": 280, "r²SCAN": 540, "LAK": 904, "HSE06": 3010}, "run_times": ["r²SCAN ground state, with core levels and field gradients, in VASP, 2 runs (168 to 169 atoms): 643 to 842 s each on 16 vCPUs (AMD EPYC).", "single points with a core hole in r²SCAN, then LAK, then HSE06, in VASP, 2 runs (169 atoms): 4,588 to 4,882 s each on 16 vCPUs (AMD EPYC).", "LAK ground state, with core levels and field gradients, in VASP (169 atoms): 1,127 s on 16 vCPUs (Intel Xeon).", "HSE06 ground state, with core levels and field gradients, in VASP (169 atoms): 3,547 s on 16 vCPUs (Intel Xeon)."]}